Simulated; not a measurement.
{"title": "A matched pair for the selective deposition of Co: CoCp₂, with AcOH as the inhibitor, on Cu(111) and on SiO₂", "precursor": "CoCp₂ [bis(cyclopentadienyl)cobalt]", "inhibitor": "AcOH [acetic acid]", "co-reactant": "H₂ [hydrogen]", "series": ["Selective deposition: each precursor, after AcOH [acetic acid], on two surfaces. The first is bare Cu(111), and the second is amorphous SiO₂ with 4.1 OH per nm²", "Selective deposition: CoCp₂ [bis(cyclopentadienyl)cobalt], after each inhibitor, on two surfaces. The first is bare Cu(111), and the second is amorphous SiO₂ with 4.1 OH per nm²"], "method": "Plane-wave PAW DFT, on periodic slabs. Learned potentials quenched any glass and proposed the poses and paths, and r²SCAN+rVV10 refined the lowest, so it gives the structures, bond lengths and charges. The other functionals' energies are single points on those structures, with hybrids only where the slab has a gap. A lower pose or path may exist, and only a few sorts of first reaction were searched. On a layer those were up to three sorts at what is left of the surface, and one attack on the inhibitor.", "known_errors": "Such calculations failed our test of whether they predict a measured selectivity. A kinetic rule, which we fixed beforehand, turned their energies into a call of growth on one surface, on the other, or with no selectivity. It was right for 22 of 50 published cases (44%), where always saying “no selectivity” is right for 25. Of the 25 selective cases it got 6 and had 3 backwards, and it called 9 of the other 25 selective. Where all the functionals agreed it was right for 19 of 38. On 24 further cases it got 11, as does that same guess. This tests the slabs, the energies and that rule together, and says nothing of any one energy's accuracy. The simpler comparisons of rates that are given here weren't tested themselves, and neither they nor the methods' agreement should be read as a forecast of whether or where a film grows. Each surface is one small, ideal patch, which is taken to stay as it is. A rate is that of the most reactive site that was found, however scarce, so a face with few such sites can seem as reactive as one with many. Steps, grain boundaries, dirt, later reactions, the precursor's decomposition in the gas and the growth of nuclei are left out, so a ratio of first steps' rates isn't a film's selectivity. This method's transition states missed our check against measurements: r²SCAN+rVV10 put 18 of 19, mostly of small molecules on silicon and metals, lower against the gas than experiments do, and was off by 0.38 eV on average (76% of their mean size, or 3.7 decades in a rate at 250 °C), and rev-vdW-DF2 by 0.30 eV (59%). A second check judged r²SCAN+rVV10's mean errors by pass marks that we fixed beforehand. Its measurements are mostly of small molecules, and its desorptions mostly of weakly bound ones, near 200 K. The 55 free-energy barriers to desorption from metals were 22% off, mostly too high, which passes, but is no better than guessing one value for all (rev-vdW-DF2 was 30% off, mostly too low, and misses). Without Au and Ag r²SCAN+rVV10's error is 32%, which would miss. The 31 on bare oxides and graphite were 18% off, which passes (rev-vdW-DF2 was 29% off, and misses). The 20 prefactors of desorption were 1.5 decades off, mostly too high, which only just passes, but is no better than guessing one value for all. The 16 free-energy barriers to a first reaction on metals were 26% off, mostly too low, which misses (rev-vdW-DF2 was 26% off, mostly too low, and misses). The 14 free-energy barriers to a layer's decomposition on metals were 51% off, mostly too high, which misses, and is no better than guessing one value for all (rev-vdW-DF2 was 50% off, and misses). The worst was four times too high, in a perfect layer that left its fragments no free site, and 3 more layers gave no value. The 10 chances that a precursor reacts at a collision were 4.2 decades off, too high in 8, which misses, and is no better than guessing one value for all (rev-vdW-DF2 was 4.0 decades off, too high in 8, and misses). About half of those references are our estimates from the dose that saturates a face, whereas the calculation is for its best site. The 12 chances that H₂ or CH₄ reacts at a collision with a metal were 1.6 decades off, too high in 12, which passes (rev-vdW-DF2 was 1.0 decades off, too high in 10, and passes). The 43 full layers' densities were 27% off, which misses. On metals the outcome was right for 42 of 43 molecules that react on heating, and 18 of 27 that leave whole, which misses. Another 5 of its slowest cases hadn't ended. No rate was checked for a precursor of Mo, Ru or Hf, on a native oxide, or for any precursor on a layer. The SiO₂ slab isn't in its lowest form. The values here count from the slab as it was prepared, unless they say otherwise.", "definitions": "Energies are electronic ones, in eV, with no zero-point term. A binding energy, a top and a reaction energy count from the surface and the molecule apart, and are negative where they lie lower. A reaction's top is its highest saddle, or what stands in for one, and its products may lie higher still. Its barrier is that top above the whole molecule's bound state, as it's given. No barrier was searched between that state and the gas or a path's start, so the desorption barrier is taken as the binding's size. A reaction's values are those of the site where its path was followed, and its product may lie lower at another. A table of the fastest reaction's rates takes each method's own fastest at each temperature. But on a layer each reaction's way in from the gas was followed too, and gives the top where it's the harder step. A layer's loss counts from the intact layer, with any co-reactant apart. It's that of one of the better-held molecules, so a weaker one may go sooner, and the last ones later. A method that has no value for it is given r²SCAN+rVV10's in the fates. Those and the uptakes are a freshly dosed layer's, before any co-reactant. A star marks what is bound to the surface, and ·H a molecule or ligand that has taken up a hydrogen.", "rates": {"about": "Rates are by transition-state theory, from each named method's energies on r²SCAN+rVV10's structures, with a value for each temperature. The spread is the range of the methods' logarithms. rev-vdW-DF2 and optB88-vdW are close kin, so their agreement shows little. Gases are ideal, with their translation, rigid rotation, symmetry number and spin. Calculated vibrations are r²SCAN+rVV10's harmonic ones, of the whole molecule and of the surface's light atoms that it engages. A small imaginary one counts as real, and any under 50 cm⁻¹ is raised to that. Estimated vibrations come from a rule of ours, which turns a gas's rigid motions into soft vibrations and is fitted to calculated ones, so their prefactors are only typical ones. On 919 calculated states, most of them outside that fit, it misses the free energy's thermal part by 12% on average (about 13-fold in a rate at 280 °C), and by far more with bulky ligands, so it's shifted to match a like calculated state where there is one. For a bulky precursor that is bonded or reacting on an insulator's layer, that shift instead comes from fits of ours to how tightly its structure is held, made on about 4,000 calculated states. With each face left out in turn, they miss those states' thermal part by 5% on average (about threefold in a rate at 250 °C). They're less sure in the most crowded states, and at a top that is no saddle. On a conductor's layer the same fits are used, and are less sure, since they were made on insulators. They're corrected there by half of their mean miss on the clean face, for that precursor or else for others. Every site is taken to cover 0.2 nm², to match the calculated one, to ignore its neighbours and to trap each molecule that strikes it while it's empty. Desorption follows from that by detailed balance. “At once” marks a constant over kT/h, about 10¹³ s⁻¹, where this theory fails and no spread is given. A reaction's rate is how fast an unreacted site is converted for good, if that were its only reaction. A product can fall back until its by-product leaves, or until a further step uses it up, which is assumed to take a second. Only the time that a site spends unreacted is counted, so a rate can exceed that step's. A layer's group that leaves as a molecule counts as lost only once it's in the gas. An H atom that splits off an arriving molecule on a metal is assumed not to return. The rate includes the wait for a molecule, so it can't exceed the collisions, and methods that all reach that limit may still differ on the barrier. Tunnelling, other conformers and a weakly bound molecule's free gliding are left out, so the spread isn't the whole error. These are single steps on an ideal face, and not rates of growth.", "celsius": [150, 250, 350], "pressures_Pa": {"precursor": 10, "inhibitor": 100, "co-reactant": 100}}, "surfaces": {"Cu(111)": {"is": "bare Cu(111)", "work_function_eV": {"r²SCAN+rVV10": 4.93}}, "SiO₂": {"is": "amorphous SiO₂ with 4.1 OH per nm²", "note": "This is one patch of 1.5 nm² of one glass, whose sites differ from each other and from other patches'. It has strained small rings, and hollows about 5 Å deep.", "slab's_band_edges_from_the_vacuum_eV": {"r²SCAN+rVV10": {"highest_filled": -8.15, "lowest_empty": -1.93}, "HSE06-D3(BJ)": {"highest_filled": -9.09, "lowest_empty": -1.75}}}}, "precursor_on_the_clean_surfaces": {"Cu(111)": {"cell": "0.88 nm², 64 atoms before the gas, 4×4 k-points and 510 eV", "whole_molecule": {"shortest_distances_Å": {"its C to the face's Cu": 2.84}, "bader_charge_of_the_bound_molecule_e": 0.29, "binding_energy_eV": {"r²SCAN+rVV10": -1.14, "rev-vdW-DF2": -1.07, "optB88-vdW": -1.14, "spread": "0.07 eV (6%)"}, "vibrations": "calculated", "desorption": {"log10_prefactor_per_second_at_250_C": 17.0, "log10_rate_constant_per_second": {"r²SCAN+rVV10": [4.9, 7.2, 8.8], "rev-vdW-DF2": [5.7, 7.9, 9.3], "optB88-vdW": [4.9, 7.2, 8.8], "spread": [0.8, 0.7, 0.5]}}}, "fastest_reaction_by_r²SCAN+rVV10_at_250_C": {"equation": "CoCp₂ → C₁₀H₉Co* + H*, by C–H scission", "doubts": ["Some of these results are doubtful; see the notes after them."], "sort": "scission of one of its C–H bonds", "bader_charge_of_the_gas's_atoms_at_its_end_e": -0.29, "barrier_eV": {"r²SCAN+rVV10": 1.01, "rev-vdW-DF2": 1.07, "optB88-vdW": 1.15, "spread": "0.14 eV (14%)"}, "top_eV": {"r²SCAN+rVV10": -0.13, "rev-vdW-DF2": 0.0, "optB88-vdW": 0.01, "spread": "0.14 eV (108%)"}, "reaction_energy_eV": {"r²SCAN+rVV10": -1.13, "rev-vdW-DF2": -0.85, "optB88-vdW": -0.84, "spread": "0.29 eV (26%)"}, "vibrations": "calculated", "log10_prefactor_per_second_at_250_C": 11.8, "notes_on_the_results": {"doubts": ["By r²SCAN+rVV10 at 250 °C its H could return within a second, so its rate holds only if that H is carried off.", "Its reaction energy is that of a lower form of the product, to which no way was calculated."]}}, "log10_rate_of_the_fastest_reaction_per_site_per_second": {"r²SCAN+rVV10": [0.8, 0.5, 0.2], "rev-vdW-DF2": [-0.6, -0.7, -0.8], "optB88-vdW": [-0.8, -0.8, -0.9], "spread": [1.3, 1.1]}, "other_reactions": [{"equation": "CoCp₂ → Co(C₅H₅)* + C₅H₅*", "doubts": ["Some of these results are doubtful; see the notes after them."], "r²SCAN+rVV10": {"reaction_energy_eV": -1.71}, "notes_on_the_results": {"doubts": ["Its saddle is DFT's version of a proposed path's top, and wasn't joined to the reactants and the product, so a higher one may lie on the way.", "On its path the molecule comes near its periodic image, so the values include that contact."]}}, {"equation": "CoCp₂ → CoC₅H₅* + C₅H₅*", "no_result": "DFT followed it, but its top, its product or its rate was unsound, so its values are left out. As calculated it wasn't clearly faster than those that are given, though it might be."}]}}, "inhibitor_on_the_clean_surfaces": {"Cu(111)": {"cell": "0.88 nm², 64 atoms before the gas, 4×4 k-points and 540 eV", "whole_molecule": {"shortest_distances_Å": {"its O to the face's Cu": 2.08}, "bader_charge_of_the_bound_molecule_e": -0.03, "binding_energy_eV": {"r²SCAN+rVV10": -0.67, "rev-vdW-DF2": -0.47, "optB88-vdW": -0.52, "spread": "0.20 eV (30%)"}, "vibrations": "calculated", "desorption": {"log10_prefactor_per_second_at_250_C": 16.1, "log10_rate_constant_per_second": {"r²SCAN+rVV10": [9.0, 10.4, 11.3], "rev-vdW-DF2": [11.4, 12.3, 12.9], "optB88-vdW": [11.8, 12.5]}}}, "fastest_reaction_by_r²SCAN+rVV10_at_250_C": {"equation": "AcOH → OAc* + H*, by O–H scission", "doubts": ["Some of these results are doubtful; see the notes after them."], "sort": "scission of its O–H bond", "lengths_at_its_top_Å": {"O–H, parting": 1.51}, "bader_charge_of_the_gas's_atoms_at_its_end_e": -0.95, "barrier_eV": {"r²SCAN+rVV10": 0.68, "rev-vdW-DF2": 0.71, "optB88-vdW": 0.72, "spread": "0.04 eV (6%)"}, "top_eV": {"r²SCAN+rVV10": 0.01, "rev-vdW-DF2": 0.24, "optB88-vdW": 0.2, "spread": "0.23 eV"}, "reaction_energy_eV": {"r²SCAN+rVV10": -1.16, "rev-vdW-DF2": -0.72, "optB88-vdW": -0.79, "spread": "0.44 eV (38%)"}, "vibrations": "calculated", "log10_prefactor_per_second_at_250_C": 13.1, "notes_on_the_results": {"doubts": ["By r²SCAN+rVV10 at 250 °C its H could return within a second, so its rate holds only if that H is carried off."]}}, "log10_rate_of_the_fastest_reaction_per_site_per_second": {"r²SCAN+rVV10": [3.5, 3.2, 3.1], "rev-vdW-DF2": [0.8, 1.0, 1.2], "optB88-vdW": [1.3, 1.4]}, "other_reactions": [{"equation": "AcOH → C₂H₃O₂* + H*, by C–H scission", "r²SCAN+rVV10": {"reaction_energy_eV": -0.23}}]}, "SiO₂": {"cell": "1.45 nm², 101 atoms before the gas, 1×1 k-points and 540 eV", "whole_molecule": {"shortest_distances_Å": {"its O to the face's H": 1.74, "its H to the face's O": 1.82}, "bader_charge_of_the_bound_molecule_e": 0.03, "binding_energy_eV": {"r²SCAN+rVV10": -1.1, "rev-vdW-DF2": -1.05, "optB88-vdW": -1.18, "HSE06-D3(BJ)": -1.12, "ωB97M-V": -1.06, "spread": "0.13 eV (12%)"}, "vibrations": "calculated", "desorption": {"log10_prefactor_per_second_at_250_C": 17.8, "log10_rate_constant_per_second": {"r²SCAN+rVV10": [5.9, 8.2, 9.7], "rev-vdW-DF2": [6.5, 8.7, 10.1], "optB88-vdW": [4.9, 7.4, 9.0], "HSE06-D3(BJ)": [5.7, 8.0, 9.6], "ωB97M-V": [6.4, 8.6, 10.0], "spread": [1.3, 1.1]}}}, "fastest_reaction_by_r²SCAN+rVV10_at_250_C": {"equation": "OH* + AcOH → OAc* + H₂O", "sort": "condensation of its O–H with the face's O–H group", "lengths_at_its_top_Å": {"O–H, parting": 1.17, "Si–O, parting": 1.78, "H–O, forming": 1.22, "Si–O, forming": 1.84}, "barrier_eV": {"r²SCAN+rVV10": 1.08, "rev-vdW-DF2": 1.09, "optB88-vdW": 1.15, "HSE06-D3(BJ)": 1.16, "ωB97M-V": 1.15, "spread": "0.08 eV (7%)"}, "top_eV": {"r²SCAN+rVV10": -0.02, "rev-vdW-DF2": 0.04, "optB88-vdW": -0.04, "HSE06-D3(BJ)": 0.04, "ωB97M-V": 0.09, "spread": "0.13 eV"}, "reaction_energy_with_the_by_product_in_the_gas_eV": {"r²SCAN+rVV10": 0.02, "rev-vdW-DF2": 0.08, "optB88-vdW": -0.01, "HSE06-D3(BJ)": 0.03, "ωB97M-V": -0.02, "spread": "0.10 eV"}, "the_same_with_the_product_settled_to_a_lower_form_which_the_rates_do_not_use_eV": {"r²SCAN+rVV10": -0.14, "rev-vdW-DF2": -0.14, "optB88-vdW": -0.2, "HSE06-D3(BJ)": -0.17, "ωB97M-V": -0.16, "spread": "0.06 eV (43%)"}, "desorption_barrier_of_the_by_product_eV": {"r²SCAN+rVV10": 0.55, "rev-vdW-DF2": 0.53, "optB88-vdW": 0.59, "ωB97M-V": 0.48}, "vibrations": "calculated", "log10_prefactor_per_second_at_250_C": 12.2}, "log10_rate_of_the_fastest_reaction_per_site_per_second": {"r²SCAN+rVV10": [-0.1, 0.0, 0.0], "rev-vdW-DF2": [-0.7, -0.6, -0.6], "optB88-vdW": [-0.5, 0.1, 0.1], "HSE06-D3(BJ)": [-0.9, -0.6, -0.6], "ωB97M-V": [-1.3, -1.1, -0.9], "spread": [1.2, 1.2, 1.0]}, "other_reactions": [{"equation": "AcOH → OAc* + H*, by O–H scission, opening one of the face's Si–O bonds", "doubts": ["Its top is the highest structure on the lowest way through all that DFT's search calculated, and may be no true saddle.", "Some of these results are doubtful; see the notes after them."], "r²SCAN+rVV10": {"reaction_energy_eV": -0.92}, "notes_on_the_results": {"doubts": ["At 250 °C its product mostly falls back.", "Its top has no imaginary vibration among the atoms that were moved, so it's very flat, or needs more of the face to move."]}}]}}, "inhibitor_layers": {"Cu(111)": {"form": "a layer of C₂H₃O₂ from AcOH, held by O–Cu bonds (AcOH → C₂H₃O₂* + ½ H₂)", "molecules_in_the_cell": 10, "molecules_per_nm2": 6.7, "height_Å": 4.5, "bonds_to_the_face": {"O–Cu": {"for_each_molecule": 2.2, "mean_Å": 2.01}}, "share_of_the_face_hidden_from_above": 0.97, "widest_opening_from_above_Å": 0.6, "widest_opening_with_one_missing_Å": 2.1, "energy_of_adding_the_first_eV": {"r²SCAN+rVV10": -0.81, "rev-vdW-DF2": -0.52, "optB88-vdW": -0.62, "spread": "0.29 eV (36%)"}, "loss_by_heat": {"equation": "C₂H₃O₂* → C₂H₃O* + O*", "doubts": ["An acid's layer on a metal may also decompose by C–H scission, which wasn't searched, and so may go far sooner than this.", "Some of these results are doubtful; see the notes after them."], "top_eV": {"r²SCAN+rVV10": 2.34, "rev-vdW-DF2": 2.34, "optB88-vdW": 2.38, "spread": "0.04 eV (2%)"}, "reaction_energy_eV": {"r²SCAN+rVV10": 2.23, "rev-vdW-DF2": 2.28, "optB88-vdW": 2.32, "spread": "0.09 eV (4%)"}, "vibrations": "calculated and estimated", "log10_rate_of_crossing_its_top_per_molecule_per_second": {"r²SCAN+rVV10": [-14.0, -8.8, -5.3], "rev-vdW-DF2": [-14.0, -8.8, -5.3], "optB88-vdW": [-14.5, -5.6]}, "notes_on_the_results": {"doubts": ["By r²SCAN+rVV10 at 250 °C its product mostly falls back, so its rate of crossing is an upper limit on its decomposing by this path.", "In C₂H₃O₂* → C₂H₃O* + O* nothing was followed to the gas. Its products lie where the path ended, which may be far above their lowest places. So the molecule may decompose nearly as fast as it crosses that top.", "At the top of C₂H₃O₂* → CH₃* + CO₂ one of the face's Cu atoms is pulled 3.0 Å out of it. The top's energy includes that, so it isn't the reaction's on a flat face."]}}, "loss_by_H₂": {"equation": "C₂H₃O₂* + H₂ → AcOH + H*", "doubts": ["Some of these results are doubtful; see the notes after them."], "top_eV": {"r²SCAN+rVV10": 0.69, "rev-vdW-DF2": 0.73, "optB88-vdW": 0.78, "spread": "0.09 eV (13%)"}, "reaction_energy_with_the_by_product_in_the_gas_eV": {"r²SCAN+rVV10": 0.86, "rev-vdW-DF2": 0.68, "optB88-vdW": 0.94, "spread": "0.26 eV (30%)"}, "the_same_with_the_product_settled_to_a_lower_form_which_the_rates_do_not_use_eV": {"r²SCAN+rVV10": 0.64, "rev-vdW-DF2": 0.46, "optB88-vdW": 0.72, "spread": "0.26 eV (41%)"}, "vibrations": "calculated", "log10_rate_per_molecule_per_second": {"r²SCAN+rVV10": [-5.0, -3.4, -2.3], "rev-vdW-DF2": [-5.5, -3.8, -2.6], "optB88-vdW": [-6.1, -4.2, -3.0], "spread": [1.1, 0.8, 0.7]}, "notes_on_the_results": {"doubts": ["A stretch of its way has no located saddle, and a higher one may lie there."]}}}, "SiO₂": {"form": "a layer of C₂H₃O₂ from AcOH, held by O–Si bonds, in place of some of the face's OH (AcOH + OH* → C₂H₃O₂* + H₂O)", "molecules_in_the_cell": 5, "molecules_per_nm2": 3.4, "height_Å": 2.2, "bonds_to_the_face": {"O–Si": {"for_each_molecule": 1.0, "mean_Å": 1.65}}, "hydrogen_bonds": {"the face's O–H to its O": {"for_each_molecule": 0.2, "mean_Å": 1.73}}, "share_of_the_face_hidden_from_above": 0.6, "widest_opening_from_above_Å": 4.5, "widest_opening_with_one_missing_Å": 7.0, "face's_protons_left_in_the_cell": {"O–H": 1}, "energy_of_adding_the_first_eV": {"r²SCAN+rVV10": -0.14, "rev-vdW-DF2": -0.14, "optB88-vdW": -0.2, "HSE06-D3(BJ)": -0.17, "ωB97M-V": -0.16, "spread": "0.06 eV (43%)"}, "loss_by_heat": {"equation": "C₂H₃O₂* + H* → AcOH", "doubts": ["Some of these results are doubtful; see the notes after them."], "top_eV": {"r²SCAN+rVV10": 1.04, "rev-vdW-DF2": 0.92, "optB88-vdW": 0.96, "HSE06-D3(BJ)": 1.13, "ωB97M-V": 1.04, "spread": "0.21 eV (20%)"}, "reaction_energy_with_the_by_product_in_the_gas_eV": {"r²SCAN+rVV10": 1.58, "rev-vdW-DF2": 1.35, "optB88-vdW": 1.54, "HSE06-D3(BJ)": 1.57}, "vibrations": "calculated", "log10_rate_per_molecule_per_second": {"r²SCAN+rVV10": [0.2, 3.3, 5.2], "rev-vdW-DF2": [2.6, 4.8, 6.3], "optB88-vdW": [0.8, 3.9, 5.8], "HSE06-D3(BJ)": [0.0, 2.8, 4.6], "ωB97M-V": [0.0, 3.3, 5.2], "spread": [2.6, 2.0, 1.7]}, "notes_on_the_results": {"doubts": ["The step C₂H₃O₂* + H* → AcOH uses up a cell's 1 remaining acidic H, so by itself it can take at most 1 of its 5 molecules, and only thins the layer.", "The layer is crowded, in that its weakest molecule gains 0.3 eV less than a lone one in r²SCAN+rVV10. Any one molecule's loss can relieve that, so a fast loss may only thin the layer."]}}, "loss_by_H₂": {"equation": "C₂H₃O₂* + H₂ → AcOH + H*", "doubts": ["Some of these results are doubtful; see the notes after them."], "top_eV": {"r²SCAN+rVV10": 1.58, "rev-vdW-DF2": 1.58, "optB88-vdW": 1.64, "ωB97M-V": 1.76}, "reaction_energy_with_the_by_product_in_the_gas_eV": {"r²SCAN+rVV10": 1.15, "rev-vdW-DF2": 1.04, "optB88-vdW": 1.22, "HSE06-D3(BJ)": 1.04, "ωB97M-V": 1.14, "spread": "0.18 eV (16%)"}, "vibrations": "calculated", "log10_rate_per_molecule_per_second": {"r²SCAN+rVV10": [-16.6, -12.8, -10.3], "rev-vdW-DF2": [-16.5, -12.8, -10.2], "optB88-vdW": [-17.3, -13.4], "HSE06-D3(BJ)": [-16.8, -10.4], "ωB97M-V": [-18.7, -14.5, -11.7]}, "notes_on_the_results": {"doubts": ["The layer is crowded, in that its weakest molecule gains 0.3 eV less than a lone one in r²SCAN+rVV10. Any one molecule's loss can relieve that, so a fast loss may only thin the layer."]}}}}, "precursor_on_a_full_layer": {"Cu(111)": {"whole_molecule": {"shortest_distances_Å": {"its C to an inhibitor's H": 2.68}, "height_of_its_Co_above_the_undisturbed_layer's_highest_heavy_atom_Å": 3.6, "bader_charge_of_the_bound_molecule_e": 0.15, "binding_energy_eV": {"r²SCAN+rVV10": -0.44, "rev-vdW-DF2": -0.44, "optB88-vdW": -0.62, "spread": "0.18 eV (41%)"}, "vibrations": "estimated", "desorption": {"log10_rate_constant_per_second": {"r²SCAN+rVV10": [12.5, "at once", "at once"], "rev-vdW-DF2": [12.5, "at once", "at once"], "optB88-vdW": [10.4, 11.6, 12.3], "spread": [2.1, null, null]}}}, "reactions": "The clean face's reaction CoCp₂ → CoC₅H₅* + C₅H₅* wasn't searched here. The products of scission of one of its C–H bonds didn't keep their bonds as DFT relaxed them. The products of scission of its Co–C₅H₅ bond didn't keep their bonds as DFT relaxed them. The products of an attack at the O that anchors the inhibitor, with a ligand going to the face's Cu didn't keep their bonds as DFT relaxed them."}, "SiO₂": {"note": "These take the layer as given, though r²SCAN+rVV10 doesn't show it to stay at 150 or 250 or 350 °C.", "cell": "1.45 nm², with 126 atoms in the slab and its layer, 1×1 k-points and a cutoff of 540 eV", "whole_molecule": {"shortest_distances_Å": {"its H to an inhibitor's O": 2.39}, "height_of_its_Co_above_the_undisturbed_layer's_highest_heavy_atom_Å": 0.6, "bader_charge_of_the_bound_molecule_e": 0.03, "binding_energy_eV": {"r²SCAN+rVV10": -0.61, "optB88-vdW": -0.8, "HSE06-D3(BJ)": -0.64}, "vibrations": "estimated", "desorption": {"log10_prefactor_per_second_at_250_C": 16.2, "log10_rate_constant_per_second": {"r²SCAN+rVV10": [10.2, 11.4, 12.2], "rev-vdW-DF2": [11.1, 12.1, 12.7], "optB88-vdW": [8.0, 9.5, 10.6], "HSE06-D3(BJ)": [9.9, 11.1, 11.9], "spread": [3.1, 2.6, 2.1]}}}, "fastest_reaction_by_r²SCAN+rVV10_at_250_C": {"equation": "O–H* + CoCp₂ → O–Co(C₅H₅)* + CpH", "sort": "exchange of its C₅H₅ with the face's O–H", "lengths_at_its_top_Å": {"O–H, parting": 1.37, "H–C, forming": 1.31, "Co–O, forming": 3.84}, "reaction_energy_with_the_by_product_in_the_gas_eV": {"r²SCAN+rVV10": 0.97, "rev-vdW-DF2": 1.04, "optB88-vdW": 0.71, "HSE06-D3(BJ)": 0.83, "spread": "0.33 eV (34%)"}, "vibrations": "calculated and estimated", "log10_prefactor_per_second_at_250_C": 10.9}, "log10_rate_of_the_fastest_reaction_per_site_per_second": {"rev-vdW-DF2": [-12.2, -10.1, -8.7], "optB88-vdW": [-8.9, -7.4, -6.4], "HSE06-D3(BJ)": [-16.2, -13.4, -11.4]}}}, "precursor_on_a_layer_with_one_molecule_missing": {"Cu(111)": {"not_searched": ["The clean face's reaction CoCp₂ → CoC₅H₅* + C₅H₅* wasn't searched here.", "The products of scission of its Co–C₅H₅ bond didn't keep their bonds as DFT relaxed them.", "The products of an attack at the O that anchors the inhibitor, with a ligand going to the face's Cu didn't keep their bonds as DFT relaxed them."], "whole_molecule": {"shortest_distances_Å": {"its H to an inhibitor's O": 2.2}, "height_of_its_Co_above_the_undisturbed_layer's_highest_heavy_atom_Å": 1.7, "bader_charge_of_the_bound_molecule_e": 0.39, "binding_energy_eV": {"r²SCAN+rVV10": -0.81, "rev-vdW-DF2": -0.7, "optB88-vdW": -0.96, "spread": "0.26 eV (32%)"}, "vibrations": "estimated", "desorption": {"log10_prefactor_per_second_at_250_C": 16.5, "log10_rate_constant_per_second": {"r²SCAN+rVV10": [8.2, 9.8], "rev-vdW-DF2": [9.4, 11.7], "optB88-vdW": [6.3, 8.3, 9.6]}}}, "fastest_reaction_by_r²SCAN+rVV10_at_250_C": {"equation": "CoCp₂ → C₁₀H₉Co* + H*, by C–H scission", "doubts": ["Some of these results are doubtful; see the notes after them."], "sort": "scission of one of its C–H bonds", "lengths_at_its_top_Å": {"C–H, parting": 1.76}, "barrier_eV": {"r²SCAN+rVV10": 1.93, "rev-vdW-DF2": 2.1, "optB88-vdW": 2.2, "spread": "0.27 eV (14%)"}, "top_eV": {"r²SCAN+rVV10": 1.12, "rev-vdW-DF2": 1.4, "optB88-vdW": 1.24, "spread": "0.28 eV (25%)"}, "reaction_energy_eV": {"r²SCAN+rVV10": 0.51, "rev-vdW-DF2": 0.87, "optB88-vdW": 0.68, "spread": "0.36 eV (71%)"}, "vibrations": "estimated", "log10_prefactor_per_second_at_250_C": 9.4, "notes_on_the_results": {"doubts": ["By r²SCAN+rVV10 at 250 °C its H could return within a second, so its rate holds only if that H is carried off.", "The search moved inhibitors by up to 2.5 Å across the face, and the energies include that. No barrier to those moves was calculated, so the layer may block more than this shows."]}}, "log10_rate_of_the_fastest_reaction_per_site_per_second": {"r²SCAN+rVV10": [-15.9, -13.4, -11.8], "rev-vdW-DF2": [-19.2, -16.1, -14.0], "optB88-vdW": [-17.3, -14.6, -12.7], "spread": [3.3, 2.7, 2.2]}}, "SiO₂": {"note": "These take the layer as given, though r²SCAN+rVV10 doesn't show it to stay at 150 or 250 or 350 °C.", "cell": "1.45 nm², with 121 atoms in the slab and its layer, 1×1 k-points and a cutoff of 540 eV", "whole_molecule": {"shortest_distances_Å": {"its H to the face's Si": 3.02}, "height_of_its_Co_above_the_undisturbed_layer's_highest_heavy_atom_Å": 0.1, "bader_charge_of_the_bound_molecule_e": 0.03, "binding_energy_eV": {"r²SCAN+rVV10": -0.61, "rev-vdW-DF2": -0.57, "optB88-vdW": -0.84, "HSE06-D3(BJ)": -0.67, "spread": "0.27 eV (44%)"}, "vibrations": "estimated", "desorption": {"log10_prefactor_per_second_at_250_C": 16.2, "log10_rate_constant_per_second": {"r²SCAN+rVV10": [10.2, 11.4, 12.1], "rev-vdW-DF2": [10.7, 11.8, 12.5], "optB88-vdW": [7.5, 10.3], "HSE06-D3(BJ)": [9.5, 11.6]}}}, "log10_rate_of_the_fastest_reaction_per_site_per_second": {"r²SCAN+rVV10": [-11.4, -9.5, -8.2], "rev-vdW-DF2": [-12.3, -10.2, -8.8], "optB88-vdW": [-7.8, -6.6, -5.7], "HSE06-D3(BJ)": [-10.9, -9.1, -7.8], "spread": [4.5, 3.6, 3.1]}}}, "comparison": {"about": "These are calculated steps on ideal slabs, and no forecast of whether or where a film grows, even where the methods agree. A rule that we built on such steps called 22 of 50 published cases of selective deposition rightly (44%), where always saying “no selectivity” gets 25. What follows comes from the same states as the rates above. The precursor's uptake is how often an empty site gains it for at least a second. Where the bound molecule stays that long, every collision is assumed to count, less any that a calculated saddle before that state turns back. Otherwise it's the collisions times the chance of its likeliest reaction that leaves its central atom there. It has a range where a product can fall back or carry that atom off, or where the whole molecule, if it ignored its neighbours, would fill most sites but leaves within a second, as the further step that uses that state up takes a second or no time. Where r²SCAN+rVV10 has a by-product leave within that second, its calculated exit is the further step, and gives no range. By our own criterion the inhibitor stays where a lone molecule takes the layer's form within 100 s at 100 Pa, and then can't return to the gas within a second. A form that loses an H to a metal, or an acidic one to a bare metallic nitride's N or a metal's adsorbed O (whose hop to the metal is assumed), stays instead unless it's over 0.2 eV uphill in free energy, with that H adsorbed or gone as H₂ at 0.1 Pa, and always where we lack the H's energy. The layer is then taken to be complete, unless heat removes one of its molecules, or takes one over the top of a scission on a metal (other than a β hydrogen's), within a second, which may only thin it, and the precursor then has no rate. Nor has it where a form that wouldn't last crosses such a top, or loses one of two fragments other than H, sooner than it returns to the gas. Otherwise, where no form stays the surface is taken to be clean, though a few molecules may still break there, and where only another form does, whose layer wasn't calculated, the precursor has no rate. A layer is full by our own cut-off on what a further molecule gains, and a missing molecule's site is as it was before the inhibitor came. Further bonds, cross-links and reactions of a molecule's leftover ligands are left out, and only a few sorts of loss were searched. A form that has given off a by-product is assumed not to return, though on a hydroxylated oxide it might, by taking a neighbouring OH's proton.", "the_inhibitor's_fate": {"Cu(111)": {"note": "These leave out a possible way of decomposing, which wasn't searched.", "r²SCAN+rVV10": ["stays", "stays", "stays"], "rev-vdW-DF2": ["stays", "stays", "stays but may not fill its layer"], "optB88-vdW": ["stays", "stays", "stays"]}, "SiO₂": {"r²SCAN+rVV10": ["is thinned by heat", "is thinned by heat", "is thinned by heat"], "rev-vdW-DF2": ["is thinned by heat", "is thinned by heat", "is thinned by heat"], "optB88-vdW": ["is thinned by heat", "is thinned by heat", "is thinned by heat"], "HSE06-D3(BJ)": ["stays", "is thinned by heat", "is thinned by heat"], "ωB97M-V": ["is thinned by heat", "is thinned by heat", "is thinned by heat"]}}, "log10_of_the_precursor's_uptake_on_Cu(111)_over_that_on_SiO₂": {"without the inhibitor": {"r²SCAN+rVV10": [2.5, 1.2], "rev-vdW-DF2": [6.7, 4.2, 2.6], "optB88-vdW": [2.2, 0.6, -0.5]}}, "at_250_C": {"the inhibitor": "By r²SCAN+rVV10, on Cu(111) the inhibitor stays, and on SiO₂ it is thinned by heat. On Cu(111) the layer's form lasts only if the H that it loses is carried off. On Cu(111) the layer may decompose far sooner than calculated, by a scission that wasn't searched. On SiO₂ heat removes a better-held molecule of the layer in about 10^-3 s (C₂H₃O₂* + H* → AcOH, +1.6 eV), but that uses up the acidic H, and so only thins it. What that leaves can differ from the calculated gap.", "without the inhibitor": "By r²SCAN+rVV10, on Cu(111) the precursor is taken up by reacting (CoCp₂ → C₁₀H₉Co* + H*, by C–H scission), at about 10^1 s⁻¹. On Cu(111) that holds only if the H that it loses doesn't return. On SiO₂ the precursor is taken up by reacting (O–H* + CoCp₂ → O–Co(C₅H₅)* + CpH), at about 10^-1 s⁻¹. Its calculated uptake is at least tenfold faster on Cu(111) by r²SCAN+rVV10 and rev-vdW-DF2, but within tenfold on the two by optB88-vdW."}}}